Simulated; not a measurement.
{"series": "Loss of an alkene from OtBu in MCl2(OtBu), in the gas", "what_changes": "the central atom, M", "about": "These values are gathered from the members' own records, and the series may have further members that aren't given here. A pair of members is compared in the methods that have both. The methods disagree on it if two put it in opposite orders, each by more than any stated margin, and it's otherwise too close to tell if one is within that margin. Signs are counted likewise. A percentage is null where the mean size is within the margin. Agreement between methods doesn't show that they're right.", "quantities": [{"quantity": "the reaction's enthalpy at 298 K, in kJ/mol", "methods_and_checks": ["Single points, in Gaussian bases, on PBE0-D3(BJ) structures, with shared vibrational and spin–orbit terms. CCSD(T) is in a triple-zeta basis, with MP2's correction to quadruple zeta. A member may never have been made. The check that follows covers only the members that are marked as within it. On 16 measured enthalpies of reductive elimination (of H2, CH4, SiH4 or a halogen, mostly from groups 13 and 14), ωB97M-V is off by a mean of 11 kJ/mol (3.7%), and passes the marks that were set beforehand."], "members": [{"member": "BCl2(OtBu)", "ωB97M-V": 61.4, "PBE0-D3(BJ)": 63.9, "r²SCAN-D4": 61.1, "ωB97M(2)": 63.2, "CCSD(T)": 59.1}, {"member": "AlCl2(OtBu)", "ωB97M-V": 62.2, "PBE0-D3(BJ)": 66.6, "r²SCAN-D4": 63.0, "ωB97M(2)": 63.6, "CCSD(T)": 58.7}, {"member": "GaCl2(OtBu)", "ωB97M-V": 62.2, "PBE0-D3(BJ)": 66.1, "r²SCAN-D4": 63.9, "ωB97M(2)": 65.0, "CCSD(T)": 61.2}, {"member": "InCl2(OtBu)", "ωB97M-V": 64.2, "PBE0-D3(BJ)": 68.8, "r²SCAN-D4": 67.3, "ωB97M(2)": 67.7, "CCSD(T)": 64.8}], "agreement": {"margin": 4.0, "all methods": {"on_each_member's_sign": {"agree": 4, "disagree": 0}, "on_each_pair's_order": {"agree": 0, "disagree": 0, "too_close_to_tell": 6}}, "PBE0-D3(BJ) against ωB97M-V": {"on_each_member's_sign": {"agree": 4, "disagree": 0}, "on_each_pair's_order": {"agree": 0, "disagree": 0, "too_close_to_tell": 6}, "mean_difference": 3.85, "mean_absolute_difference_as_percent_of_the_mean_size": 6.2, "mean_absolute_difference_in_changes_between_members_as_percent_of_their_mean_size": null}, "r²SCAN-D4 against ωB97M-V": {"on_each_member's_sign": {"agree": 4, "disagree": 0}, "on_each_pair's_order": {"agree": 0, "disagree": 0, "too_close_to_tell": 6}, "mean_difference": 1.32, "mean_absolute_difference_as_percent_of_the_mean_size": 2.4, "mean_absolute_difference_in_changes_between_members_as_percent_of_their_mean_size": null}, "ωB97M(2) against ωB97M-V": {"on_each_member's_sign": {"agree": 4, "disagree": 0}, "on_each_pair's_order": {"agree": 0, "disagree": 0, "too_close_to_tell": 6}, "mean_difference": 2.38, "mean_absolute_difference_as_percent_of_the_mean_size": 3.8, "mean_absolute_difference_in_changes_between_members_as_percent_of_their_mean_size": null}, "CCSD(T) against ωB97M-V": {"on_each_member's_sign": {"agree": 4, "disagree": 0}, "on_each_pair's_order": {"agree": 0, "disagree": 0, "too_close_to_tell": 6}, "mean_difference": -1.55, "mean_absolute_difference_as_percent_of_the_mean_size": 3.0, "mean_absolute_difference_in_changes_between_members_as_percent_of_their_mean_size": null}}}, {"quantity": "the saddle point's enthalpy over the separate reactants at 298 K, in kJ/mol", "methods_and_checks": ["Single points, in Gaussian bases, on PBE0-D3(BJ) structures, with shared vibrational and spin–orbit terms. CCSD(T) is in a triple-zeta basis, with MP2's correction to quadruple zeta. A member may never have been made. The check that follows covers only the members that are marked as within it. A check on 9 measured activation energies (of β-hydride elimination from alkyls of B, Al and Ga, and of the decay of SiH4, Si2H6 and GeH4) missed its marks, as only 5 gave a saddle in PBE0. With ωB97M-V added for such saddles, 9 of the same cases give one, and ωB97M-V is off by a mean of 10 kJ/mol (6.3%), and most on Si2H6, whose saddle lies under its products. Its changes between like molecules are 83% off, and too few are clear for a verdict."], "members": [{"member": "BCl2(OtBu)", "ωB97M-V": 193.0, "PBE0-D3(BJ)": 186.5, "r²SCAN-D4": 170.3, "ωB97M(2)": 199.2, "CCSD(T)": 205.9}, {"member": "AlCl2(OtBu)", "ωB97M-V": 232.4, "PBE0-D3(BJ)": 226.2, "r²SCAN-D4": 209.9, "ωB97M(2)": 234.1, "CCSD(T)": 242.2}, {"member": "GaCl2(OtBu)", "ωB97M-V": 226.0, "PBE0-D3(BJ)": 217.2, "r²SCAN-D4": 199.6, "ωB97M(2)": 225.9, "CCSD(T)": 232.9}, {"member": "InCl2(OtBu)", "ωB97M-V": 233.6, "PBE0-D3(BJ)": 222.5, "r²SCAN-D4": 205.0, "ωB97M(2)": 231.2, "CCSD(T)": 236.7}], "agreement": {"margin": 4.0, "all methods": {"on_each_member's_sign": {"agree": 4, "disagree": 0}, "on_each_pair's_order": {"agree": 4, "disagree": 0, "too_close_to_tell": 2}}, "PBE0-D3(BJ) against ωB97M-V": {"on_each_member's_sign": {"agree": 4, "disagree": 0}, "on_each_pair's_order": {"agree": 5, "disagree": 0, "too_close_to_tell": 1}, "mean_difference": -8.15, "mean_absolute_difference_as_percent_of_the_mean_size": 3.7, "mean_absolute_difference_in_changes_between_members_as_percent_of_their_mean_size": 13.3}, "r²SCAN-D4 against ωB97M-V": {"on_each_member's_sign": {"agree": 4, "disagree": 0}, "on_each_pair's_order": {"agree": 5, "disagree": 0, "too_close_to_tell": 1}, "mean_difference": -25.0, "mean_absolute_difference_as_percent_of_the_mean_size": 11.3, "mean_absolute_difference_in_changes_between_members_as_percent_of_their_mean_size": 17.2}, "ωB97M(2) against ωB97M-V": {"on_each_member's_sign": {"agree": 4, "disagree": 0}, "on_each_pair's_order": {"agree": 5, "disagree": 0, "too_close_to_tell": 1}, "mean_difference": 1.35, "mean_absolute_difference_as_percent_of_the_mean_size": 1.2, "mean_absolute_difference_in_changes_between_members_as_percent_of_their_mean_size": 21.5}, "CCSD(T) against ωB97M-V": {"on_each_member's_sign": {"agree": 4, "disagree": 0}, "on_each_pair's_order": {"agree": 4, "disagree": 0, "too_close_to_tell": 2}, "mean_difference": 8.17, "mean_absolute_difference_as_percent_of_the_mean_size": 3.7, "mean_absolute_difference_in_changes_between_members_as_percent_of_their_mean_size": 25.2}}}]}